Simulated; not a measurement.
{"formula": "Tl2CuI2F2", "space_group": "P-1", "property": "effective masses", "method": {"name": "r²SCAN+rVV10 without spin–orbit coupling or phonons, as the bare bands' conductivity masses, averaged over each edge's carriers at 300 K", "program": "The DFT code and BoltzTraP2 26.3.1", "known_error": "We have no test on magnets, whose masses depend strongly on the functional."}, "notes": ["A carrier's mass is the harmonic mean over directions.", "The distance to the next band is the least at one k-point, among the states within 0.1 eV of the edge.", "Spin–orbit coupling on its heavy atoms can change the masses markedly.", "The moments are held in their order, which a real crystal may have lost at 300 K. Another order, even of nearly the same energy, can halve or double a heavy mass.", "The remaining notes are on the crystal's structure and ground state.", "r²SCAN binds monovalent Cu in halides too weakly against divalent Cu and the metal, by 0.3 to 0.5 eV for each Cu atom in our tests against measurement. So it makes the real CuCl, CuBr and CuI unstable, and halides with less Cu too stable.", "Without a U, the gap in r²SCAN+rVV10 of a compound with moments on an open d shell can be several times too narrow.", "r²SCAN+rVV10 can choose the wrong magnetic order, or give one to a crystal that really has none."], "caution": "Some of these results are doubtful; see the notes after them.", "structure": {"cell": {"a": 4.316, "b": 6.585, "c": 7.017, "alpha": 99.85, "beta": 104.54, "gamma": 105.77}, "sites": [["Tl", "2i", 0.4366, 0.6296, 0.2606], ["Cu", "1a", 0, 0, 0], ["I", "2i", 0.2233, 0.8214, 0.7057], ["F", "2i", 0.095, 0.2642, 0.9273]], "relaxed_in": "r²SCAN+rVV10", "starting_structure": "a calculated one from the Alexandria database"}, "values": {"electron_mass_mₑ": 3.0, "electron_masses_by_direction_mₑ": {"along [110]": 1.3, "at 9° from [1−1−1]": 4.9, "at 7° from [101]": 17}, "electron_mass_within_layers_mₑ": 2.2, "electron_density_of_states_mass_mₑ": 3.9, "effective_density_of_conduction_states_at_300_K_per_cm3": 1.9e+20, "distance_to_the_next_conduction_band_of_its_spin_eV": 2.33, "hole_mass_mₑ": 0.93, "hole_masses_by_direction_mₑ": {"along [110]": 0.41, "at 23° from a": 1.6, "at 8° from the normal to the ab plane": 5.9}, "hole_mass_within_layers_mₑ": 0.65, "hole_density_of_states_mass_mₑ": 2.2, "effective_density_of_valence_states_at_300_K_per_cm3": 8e+19, "distance_to_the_next_valence_band_of_its_spin_eV": 0.03}, "ground_state": {"method": "r²SCAN+rVV10", "program": "dft", "energy_above_hull_meV_per_atom": 24, "magnetic_order": "antiferromagnetic"}, "notes_on_the_results": {"notes": ["The gap of these bands, 0.60 eV, is well under HSE06's, 1.61, but HSE06 can overstate the gaps of such compounds, so either may be the nearer.", "The magnetic cell is twice as large as the crystal's primitive cell. That folds the bands, so the next band can be the same one, brought from another wavevector."]}, "run_times": {"this_property": ["r²SCAN+rVV10 single point with band energies, 6 runs (14 atoms, 140 k-points, spin-polarised): from 29 s (bands at 291 k-points) to 1.7 min (bands at 256 k-points) on 16 vCPUs, summing to 5.9 min.", "BoltzTraP2, band interpolation and Boltzmann transport (14 atoms, 14 bands, 599 irreducible k-points): 8 s on 4 vCPUs (AMD EPYC).", "Together these used 95 vCPU-minutes."]}}